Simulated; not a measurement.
{"formula": "Li2ScIO6", "space_group": "R3", "property": "orbital make-up of the electronic states", "method": {"name": "r²SCAN, with Löwdin's projections of the states", "program": "our DFT code", "known_error": "In our tests on 61 crystals, our DFT code and VASP agreed within 0.05 eV on a centre and 1 point on a share nine times in ten, but another choice of orbitals often changes a share by 10 to 60% of itself, and typically moves a centre by 0.1 eV, or by 0.3 for an early metal's d and 0.7 for a metal's p."}, "notes": ["Our DFT code projects the states on free atoms' orbitals, made orthogonal by Löwdin's method, and our own script averages over energy, so counts and shares are approximate.", "A shell's centre is the mean energy of the middle 80% of its filled states, over all its element's atoms, and its marks are the means around their 10% and 90% points. Its count includes its share of the bonds, so a formally empty shell has one too.", "What a shell has below the lowest energy that is counted, as in the 2s bands of N, O and F, is left out, so its count can be short.", "Energies are from the valence-band top, and states are counted down to −12 eV. A shell may have gaps between its marks, so its centre is a mean and needn't be a level. Weight in a distant band can pull a mark far out, and the centre too.", "The shares of the highest filled and the lowest empty state are means over any states that are degenerate with them. Those within 0.3 eV can differ, since a flatter band nearby can outweigh that state.", "The rest of the states lies in shells that aren't named, such as most elements' outer s, or in no orbital, as between the atoms. Most metals' empty p shells aren't projected on, so their neighbours' counts and shares take in part of that weight.", "The d shell of Sc is wide enough to take in part of the neighbours' states, so its weight in the filled states can be too high.", "These states are calculated without spin–orbit coupling, which would split I 5p.", "The remaining notes are on the crystal's structure and ground state.", "The gap in r²SCAN is typically 20 to 30% too narrow, by our tests."], "values": {"filled_shells": {"Sc 3d": {"electrons_per_atom": 1.2, "centre_eV": -2.74, "lower_mark_eV": -6.3, "upper_mark_eV": -0.6}, "I 5p": {"electrons_per_atom": 1.4, "centre_eV": -5.89, "lower_mark_eV": -6.2, "upper_mark_eV": -5.3}, "O 2p": {"electrons_per_atom": 5.0, "centre_eV": -2.01, "lower_mark_eV": -5.4, "upper_mark_eV": -0.3}}, "shares_within_0.3_eV_of_the_valence_band_top_percent": {"O 2p": 97, "Sc 3d": 2, "the rest": 1}, "shares_within_0.3_eV_of_the_conduction_band_bottom_percent": {"O 2p": 40, "Sc 3d": 28, "the rest": 32}, "shares_of_the_highest_filled_state_percent": {"O 2p": 98, "Sc 3d": 1, "the rest": 1}, "shares_of_the_lowest_empty_state_percent": {"O 2p": 38, "Sc 3d": 31, "the rest": 31}}, "structure": {"cell": {"a": 5.124, "c": 13.735}, "sites": [["Li", "3a", 0, 0, 0], ["Li", "3a", 0, 0, 0.4889], ["Sc", "3a", 0, 0, 0.2123], ["I", "3a", 0, 0, 0.706], ["O", "9b", 0.0116, 0.3794, 0.4465], ["O", "9b", 0.0502, 0.6836, 0.2892]], "relaxed_in": "r²SCAN", "starting_structure": "a calculated one from the Alexandria database"}, "ground_state": {"method": "r²SCAN", "program": "our DFT code", "energy_above_hull_meV_per_atom": 0, "magnetic_order": "none"}, "run_times": {"this_property": ["Our DFT code, r²SCAN single point with density of states (10 atoms, 6×6×6 k-mesh, 13×13×13 k-mesh for the density of states): 24 s on 16 vCPUs (Intel Xeon)."]}}